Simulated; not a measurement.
{"formula": "Sr6RhZn2", "space_group": "P2_1/c", "property": "electric field gradients and quadrupole couplings", "method": {"name": "r²SCAN", "program": "dft", "known_error": "These runs use the DFT code's usual PAW data, as the ground state did."}, "notes": ["The gradients are for atoms at rest. Vzz is the tensor's principal value of largest size. A coupling is the size of eQVzz/h, for the isotope's tabulated quadrupole moment Q (Stone, IAEA, INDC(NDS)-0833, 2021). A site's number counts its element's sites in the structure's order.", "The gradients are those of the magnetic state, whose order, uneven filling of the orbitals or slight distortion can give a site a gradient or an asymmetry that the structure's symmetry forbids. Where it makes a site's atoms differ, the largest is given. An NQR line leaves out the hyperfine field of that order, which would split it."], "caution": "Some of these results are doubtful; see the notes after them.", "structure": {"cell": {"a": 7.401, "b": 8.502, "c": 13.468, "beta": 123.94}, "sites": [["Sr", "4e", 0.1094, 0.0335, 0.2434], ["Sr", "4e", 0.218, 0.6924, 0.0612], ["Sr", "4e", 0.392, 0.166, 0.0638], ["Rh", "2a", 0, 0, 0], ["Zn", "4e", 0.2953, 0.1153, 0.741]], "relaxed_in": "r²SCAN", "starting_structure": "a guess, made by putting other elements into a known structure and scaling its cell"}, "values": {"sites": {"Sr1": {"Vzz_1e21_V_per_m2": -3.03, "asymmetry": 0.78, "isotope": "87Sr", "quadrupole_coupling_size_MHz": 22.3, "highest_NQR_line_MHz": 3.53}, "Sr2": {"Vzz_1e21_V_per_m2": -3.85, "asymmetry": 0.81, "isotope": "87Sr", "quadrupole_coupling_size_MHz": 28.4, "highest_NQR_line_MHz": 4.47}, "Sr3": {"Vzz_1e21_V_per_m2": -1.34, "asymmetry": 0.88, "isotope": "87Sr", "quadrupole_coupling_size_MHz": 9.9, "highest_NQR_line_MHz": 1.54}, "Rh": {"Vzz_1e21_V_per_m2": 1.57, "asymmetry": 0.14}, "Zn": {"Vzz_1e21_V_per_m2": 2.22, "asymmetry": 0.86, "Vzz_axis": "at 18° to its shortest bond (to Sr)", "isotope": "67Zn", "quadrupole_coupling_size_MHz": 6.54, "highest_NQR_line_MHz": 1.77}}}, "ground_state": {"method": "r²SCAN", "program": "dft", "energy_above_hull_meV_per_atom": null, "magnetic_order": "ferromagnetic"}, "notes_on_the_results": {"notes": ["At Zn, a coarser mesh of k-points changes the gradient by 24%.", "At Sr1, Sr2, Sr3 and Rh, a coarser mesh of k-points may change the gradient by up to a quarter, or by 0.04 × 10²¹ V/m² where it is small.", "Where the asymmetry is near 1, Vzz's sign and axis say little.", "The remaining notes are on the crystal's structure and ground state.", "DFT often gives a metal weak moments that the real one lacks, so this one's may not be real.", "We don't give the energy above the hull, which is in doubt."]}, "run_times": {"this_property": ["r²SCAN single point with electric field gradients (18 atoms, 280 k-points, spin-polarised): 6.8 min on 16 vCPUs (Intel Xeon).", "r²SCAN single point with electric field gradients on a coarser k-mesh as a check (18 atoms, 140 k-points, spin-polarised): 4.7 min on 16 vCPUs (Intel Xeon).", "Together these used 3.1 vCPU-hours."]}}